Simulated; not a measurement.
{"formula": "Na3BeAlSi2O8", "space_group": "P2_12_12", "property": "piezoelectric response", "method": {"name": "r²SCAN, from the Berry phases and stresses of strained cells, the Born charges and the vibrations at Γ, at 0 K", "program": "dft", "known_error": "In our tests of r²SCAN on three crystals like wurtzite, d₃₃ was 2 to 20% from the measured one, and a soft crystal's coefficients, or those whose electrons' and atoms' parts largely cancel, can be much further off."}, "notes": ["The coefficients are the independent ones of one domain, in Voigt's notation, with x along a and y in the plane of a and b. e is for a held strain, and d for a free crystal. Both change sign in the inverted crystal.", "The remaining notes are on the crystal's structure and ground state.", "The gap in r²SCAN is typically 20 to 30% too narrow, by our tests."], "caution": "Some of these results are doubtful; see the notes after them.", "values": {"largest_longitudinal_e_C_per_m2": 0.02, "largest_longitudinal_d_pC_per_N": 0.2, "largest_shear_d_pC_per_N": 1.4, "size_of_hydrostatic_d_pC_per_N": 0.0, "largest_longitudinal_g_mV_m_per_N": 4.0, "largest_thickness_coupling_k2_percent": 0.0, "largest_shear_thickness_coupling_k2_percent": 0.1, "largest_clamped_film_e31f_C_per_m2": 0.07, "largest_harvesting_figure_GPa": 0.1, "e_C_per_m2": {"e14": -0.07, "e25": 0.05, "e36": -0.03}, "d_pC_per_N": {"d14": -1.4, "d25": 0.7, "d36": -0.4}, "elastic_constants_GPa": {"C11": 131, "C12": 58.7, "C13": 53.5, "C22": 130, "C23": 53.0, "C33": 130, "C44": 51.2, "C55": 70.2, "C66": 71.6}}, "structure": {"cell": {"a": 6.843, "b": 7.173, "c": 7.282}, "sites": [["Na", "2a", 0, 0, 0.0332], ["Na", "4c", 0.2488, 0.213, 0.6765], ["Be", "2a", 0, 0, 0.4319], ["Al", "2b", 0, 0.5, 0.9648], ["Si", "4c", 0.2359, 0.8025, 0.7402], ["O", "4c", 0.0438, 0.6975, 0.8291], ["O", "4c", 0.0822, 0.1638, 0.2928], ["O", "4c", 0.174, 0.914, 0.5573], ["O", "4c", 0.2036, 0.4607, 0.1048]], "relaxed_in": "r²SCAN", "starting_structure": "a calculated one from the Materials Project"}, "ground_state": {"method": "r²SCAN", "program": "dft", "energy_above_hull_meV_per_atom": 0, "magnetic_order": "none"}, "notes_on_the_results": {"notes": ["The longitudinal e is largest in size along (x, y, z) = (0.58, 0.58, 0.58), at −0.02 C/m². Of that, −0.02 comes from the electrons with the atoms held, and 0.00 from the atoms' shifts.", "A plate's most nearly longitudinal thickness vibration has a coupling k² of under 0.1%, however the plate is cut. A shear thickness vibration's k² is up to 0.1%, with the normal along (x, y, z) = (0.67, 0.00, 0.74). Its motion is along (x, y, z) = (0.00, 1.00, 0.00), with an e of 0.05 C/m² in size and a stiffness at zero field of 60.4 GPa. The static permittivity along that normal is 5.6.", "In a film that its substrate holds in the plane, the transverse coefficient e₃₁,f, which is the charge on its faces for a stretch in the plane, is up to 0.07 C/m² in size, with the film's normal along a. With that normal, e₃₁,f is −0.07 C/m² for a stretch along (x, y, z) = (0.00, 0.71, 0.71), against +0.07 for one across that. Of the −0.07, −0.02 comes from the electrons with the atoms held, and −0.05 from the atoms' shifts, to which the vibration at 145 cm⁻¹ (49% Na and 36% O, by kinetic energy) gives −0.23. The harvesting figure e₃₁,f²/ε is up to 0.10 GPa, with the normal along a, where the film's relative permittivity is 5.7.", "In size, the largest longitudinal d is 0.2 pC/N, along (x, y, z) = (0.58, 0.58, 0.58). The largest voltage coefficient g of a plate with electrodes on its faces, which is d over the free crystal's permittivity, both along its normal, is 4.0 mV m/N, along (x, y, z) = (0.57, 0.57, 0.59). The largest shear coefficient of any cut is 1.4 pC/N in size, with the field along a, and the shear in the plane normal to the field. The crystal isn't polar, so an equal pressure on all sides gives no polarisation.", "No total e here reaches 0.1 C/m², and two programs' values can differ by 0.02 C/m², so e and the figures that follow from it are rough."]}, "run_times": {"this_property": ["r²SCAN DFPT Γ-point phonons, permittivity and Born charges with their ground state (30 atoms, 36 k-points, further k-points of its own for the field's response): 85 s on 16 vCPUs (AMD EPYC).", "r²SCAN single point with Berry-phase polarisation (30 atoms, 4×4×4 k-mesh): 42 s on 4 vCPUs (AMD EPYC).", "r²SCAN single point with Berry-phase polarisation, 6 runs (30 atoms, 4×4×4 k-mesh): 12 to 15 s each on 16 vCPUs (AMD EPYC), summing to 84 s.", "Together these used 48 vCPU-minutes."]}}